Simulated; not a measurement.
{"material": "YH₂ on GaN(0001)", "family": "contacts to nitride semiconductors", "design": {"semiconductor": "GaN", "face": "(0001)", "contact": "YH2"}, "name": "YH₂ on GaN(0001)", "semiconductor": "GaN", "semiconductor_face": "(0001)", "contact": "YH2", "contact_structure": "relaxed from COD 9009050", "contact_space_group": "Fm-3m", "spin": "none, so any magnetic order is left out", "terminating_element": null, "segregated_element": null, "method": "Periodic cells of alternating semiconductor and contact, each with two interfaces and its own orientation of the contact, which takes the strain. The learned potential PET-MAD chose each cell's endings and arrangement. Our DFT code then relaxed all but the semiconductor's middle in r²SCAN (PAW, 480 eV). A barrier joins r²SCAN's Fermi level to the bulk's HSE06 band edges through the electrostatic potential in that middle, with spin–orbit coupling in the valence edge. It is the named face's, and the interface energy is the mean of that face's and the opposite one's. The interface energy is against the bulk semiconductor and the strained contact, whose strain energy is the learned potential's, at the chemical potentials given, which are in the middle of any range that is left free, and against the pure element for any added atoms. That with no reservoir has each cell at the potentials that favour it least, of those that the two crystals allow. A relaxation has settled once its forces are under 0.12 eV/Å and the next step promises under 0.03 eV, or once they are under 0.35 eV/Å and two steps have gained under 0.03 eV.", "check_against_measurements": {"summary": "This method failed its comparison with measurements on such contacts. Against published electron barriers of 13 contacts on GaN and AlN, it was 1.16 eV off (root mean square), though studies of n-type and p-type layers differ by more than that among themselves. Within one study, the difference between two contacts was 1.00 eV off, which is worse than the 0.42 eV of predicting none. AlGaN₂, BN, most compounds and interface energies are unchecked. That comparison came before the search was made to favour stoichiometric faces, and a rerun of most of its cases was still worse than predicting none. The calculated gaps of GaN and AlN are 3.15 and 5.61 eV, against a measured 3.43 (Liu et al., MRS Proceedings) and 6.02 (Physical Review B 82, 075208, 2010). So these values are this method's, and aren't known to be a real contact's.", "properties": {}}, "notes": ["with one cell, the barrier is that of the arrangement found, and another search could give a different one", "on this polar face the barrier is rough, as the potential's slope in the semiconductor's middle is followed in a straight line to the face", "every interface is clean and at 0 K; the search lets the outer 3 to 4 Å of each crystal mix, which for a reactive metal can take up most or all of the contact, as that may be only 11 Å thick", "the search is short and can miss the lowest arrangement, and the barriers have no image lowering or band bending", "the k-mesh is shifted to leave out the zone's centre, so states at a band's very edge aren't sampled; a negative barrier means that the Fermi level lies in the band, and its size is rough", "VASP supplied the band edges' small steps from the k-mesh to the true extrema, and the spin–orbit shift", "in choosing the cells, any more or less N than a stoichiometric face has was priced at whichever end of the semiconductor's range of chemical potentials favours it least", "the search could add or remove outer atoms, so the element that meets the contact needn't be the one that usually ends this face"], "electron_barrier_eV": 0.4, "hole_barrier_eV": 2.75, "hse06_band_gap_eV": 3.15, "interface_energy_J_per_m2": 0.96, "interface_energy_with_no_reservoir_J_per_m2": 1.25, "values_are": "means over the cells", "cells_without_a_result": 0, "barrier_standard_error_eV": 0.27, "barrier_standard_error_is": "from the 0.27 eV by which such a contact's cells usually scatter", "chemical_potentials_against_the_elements_eV": {"Ga": -0.65, "N": -0.65, "Y": -1.22, "H": -0.61}, "cells": [{"contact_face": "(111)", "contact_strains_percent": [0.1, 0.1], "area_angstrom2": 35.2, "formula": "H30Ga32N34Y15", "electron_barrier_eV": 0.4, "hole_barrier_eV": 2.75, "interface_energy_J_per_m2": 0.96, "rough_electron_barrier_at_the_opposite_face_eV": 0.34, "depth_of_the_deepest_atom_whose_bonding_differs_from_the_bulks_angstrom": 5.2, "k_mesh": [6, 6, 1], "largest_force_eV_per_angstrom": 0.039, "relaxation_settled": true, "thickest_mixed_layer_angstrom": 0.3, "contact_atoms": 45, "contact_atoms_over_3.6_angstrom_from_the_semiconductors": 27, "structure_from_the_learned_potential": {"lattice_angstrom": [[6.377, 0.0, 0.0], [-3.188, 5.523, 0.0], [-0.854, -1.686, 35.945]], "species": ["H", "H", "H", "H", "H", "H", "H", "H", "H", "Y", "Y", "Y", "N", "N", "N", "N", "Ga", "Ga", "Ga", "Ga", "N", "N", "N", "N", "Ga", "Ga", "Ga", "Ga", "N", "N", "N", "N", "Ga", "Ga", "Ga", "Ga", "N", "N", "N", "N", "Ga", "Ga", "Ga", "Ga", "N", "N", "N", "N", "Ga", "Ga", "Ga", "Ga", "N", "N", "N", "N", "Ga", "Ga", "Ga", "Ga", "N", "N", "N", "N", "Ga", "Ga", "Ga", "Ga", "Ga", "N", "N", "Ga", "N", "N", "Ga", "Ga", "Y", "H", "N", "N", "Y", "Y", "H", "H", "H", "H", "H", "H", "Y", "Y", "Y", "H", "H", "H", "H", "H", "H", "Y", "Y", "Y", "H", "H", "H", "H", "H", "H", "H", "H", "Y", "Y", "Y"], "cartesian_positions_angstrom": [[4.153, -1.816, -20.025], [1.989, 1.97, -15.08], [-1.207, 3.711, -15.07], [5.27, 0.093, -14.871], [1.089, 0.086, -13.618], [4.057, 1.84, -13.6], [0.88, 3.877, -13.563], [3.047, 3.786, -12.972], [-0.122, 1.923, -12.977], [1.982, 1.94, -12.78], [-1.202, 3.748, -12.77], [5.176, 0.118, -12.661], [3.201, 0.0, -10.962], [-1.588, 2.788, -10.723], [6.363, 0.004, -10.714], [1.603, 2.739, -10.694], [-0.006, 1.852, -10.043], [3.235, 1.84, -10.042], [1.584, 4.548, -10.01], [-1.605, 4.652, -10.02], [3.2, 1.828, -8.118], [1.584, 4.602, -8.102], [-0.001, 1.842, -8.107], [-1.584, 4.62, -8.108], [1.597, 2.75, -7.454], [-1.587, 2.767, -7.455], [6.374, 0.009, -7.45], [0.004, 5.527, -7.431], [0.001, -0.0, -5.515], [4.782, 2.764, -5.519], [0.001, 5.524, -5.505], [1.597, 2.76, -5.517], [1.597, 4.601, -4.861], [3.192, 1.844, -4.859], [-1.594, 4.603, -4.86], [0.0, 1.842, -4.863], [1.594, 4.602, -2.917], [3.188, 1.841, -2.917], [-1.594, 4.602, -2.917], [0.0, 1.841, -2.917], [0.0, 0.0, -2.277], [4.783, 2.761, -2.277], [0.0, 5.522, -2.277], [1.594, 2.761, -2.277], [0.0, 0.0, -0.32], [4.783, 2.761, -0.32], [0.0, 5.522, -0.32], [1.594, 2.761, -0.32], [1.594, 4.602, 0.32], [3.188, 1.841, 0.32], [-1.594, 4.602, 0.32], [0.0, 1.841, 0.32], [1.594, 4.602, 2.277], [3.188, 1.841, 2.277], [-1.594, 4.602, 2.277], [0.0, 1.841, 2.277], [0.0, 0.0, 2.917], [4.783, 2.761, 2.917], [0.0, 5.522, 2.917], [1.594, 2.761, 2.917], [0.004, -0.013, 4.905], [4.823, 2.732, 4.909], [-0.067, 5.552, 4.822], [1.604, 2.766, 4.882], [1.558, 4.618, 5.505], [3.198, 1.853, 5.496], [-1.602, 4.572, 5.533], [0.05, 1.819, 5.568], [0.504, 5.257, 7.53], [-1.409, 4.511, 7.542], [0.198, 1.834, 7.625], [1.812, 2.787, 8.229], [3.324, 1.773, 7.513], [1.843, 4.676, 9.004], [-1.465, 2.667, 8.23], [0.44, 0.063, 8.455], [3.444, 0.345, 10.479], [2.022, 2.372, 10.0], [1.211, 0.166, 10.273], [4.674, 2.28, 10.182], [3.279, 3.907, 10.948], [0.234, 1.968, 11.138], [0.957, 4.027, 11.653], [5.838, 0.021, 12.53], [-1.676, 3.943, 12.794], [2.47, 2.646, 12.671], [0.087, 2.159, 13.368], [3.273, 0.38, 12.939], [1.152, 4.095, 13.917], [1.173, 0.228, 14.12], [4.206, 2.171, 14.072], [5.432, 0.287, 14.796], [2.135, 2.322, 14.785], [-0.985, 3.914, 14.846], [1.188, 4.02, 16.289], [1.148, 0.103, 16.341], [4.261, 2.147, 16.315], [5.45, 0.3, 17.039], [2.161, 2.064, 16.977], [-0.934, 3.843, 17.056], [0.088, 2.042, 17.956], [1.144, 3.931, 18.986], [3.119, 0.497, 15.232], [3.266, 0.267, 17.775], [3.293, 3.908, 17.759], [5.464, 0.324, 19.361], [2.269, 1.993, 19.337], [-1.072, 3.917, 19.346], [0.134, 2.156, 20.084], [3.224, 3.912, 20.021], [3.314, 0.164, 20.026]]}, "structure_relaxed_in_r2scan": {"lattice_angstrom": [[6.377, 0.0, 0.0], [-3.188, 5.523, 0.0], [-0.937, -1.594, 35.749]], "species": ["H", "H", "H", "H", "H", "H", "H", "H", "H", "Y", "Y", "Y", "N", "N", "N", "N", "Ga", "Ga", "Ga", "Ga", "N", "N", "N", "N", "Ga", "Ga", "Ga", "Ga", "N", "N", "N", "N", "Ga", "Ga", "Ga", "Ga", "N", "N", "N", "N", "Ga", "Ga", "Ga", "Ga", "N", "N", "N", "N", "Ga", "Ga", "Ga", "Ga", "N", "N", "N", "N", "Ga", "Ga", "Ga", "Ga", "N", "N", "N", "N", "Ga", "Ga", "Ga", "Ga", "Ga", "N", "N", "Ga", "N", "N", "Ga", "Ga", "Y", "H", "N", "N", "Y", "Y", "H", "H", "H", "H", "H", "H", "Y", "Y", "Y", "H", "H", "H", "H", "H", "H", "Y", "Y", "Y", "H", "H", "H", "H", "H", "H", "H", "H", "Y", "Y", "Y"], "cartesian_positions_angstrom": [[4.036, -1.853, -20.087], [2.008, 1.95, -15.056], [-1.176, 3.678, -15.049], [5.3, 0.074, -14.962], [1.004, 0.046, -13.583], [4.139, 1.886, -13.572], [0.979, 3.768, -13.553], [3.094, 3.734, -12.886], [-0.08, 1.907, -13.043], [2.034, 1.894, -12.79], [-1.151, 3.746, -12.785], [5.222, 0.074, -12.765], [3.188, -0.0, -10.916], [-1.584, 2.796, -10.701], [6.342, 0.008, -10.712], [1.606, 2.729, -10.684], [-0.01, 1.847, -10.063], [3.235, 1.838, -10.048], [1.569, 4.555, -10.042], [-1.622, 4.655, -10.034], [3.2, 1.83, -8.098], [1.581, 4.598, -8.097], [-0.003, 1.842, -8.092], [-1.592, 4.619, -8.094], [1.594, 2.75, -7.469], [-1.587, 2.766, -7.466], [6.367, 0.008, -7.464], [0.002, 5.524, -7.443], [-0.006, 0.001, -5.51], [4.78, 2.767, -5.51], [-0.002, 5.524, -5.498], [1.594, 2.761, -5.512], [1.592, 4.6, -4.868], [3.187, 1.845, -4.868], [-1.6, 4.605, -4.868], [-0.003, 1.843, -4.872], [1.594, 4.602, -2.917], [3.188, 1.841, -2.917], [-1.594, 4.602, -2.917], [0.0, 1.841, -2.917], [0.0, 0.0, -2.277], [4.783, 2.761, -2.277], [0.0, 5.522, -2.277], [1.594, 2.761, -2.277], [0.0, 0.0, -0.32], [4.783, 2.761, -0.32], [0.0, 5.522, -0.32], [1.594, 2.761, -0.32], [1.594, 4.602, 0.32], [3.188, 1.841, 0.32], [-1.594, 4.602, 0.32], [0.0, 1.841, 0.32], [1.594, 4.602, 2.277], [3.188, 1.841, 2.277], [-1.594, 4.602, 2.277], [0.0, 1.841, 2.277], [0.0, 0.0, 2.917], [4.783, 2.761, 2.917], [0.0, 5.522, 2.917], [1.594, 2.761, 2.917], [0.003, -0.01, 4.901], [4.825, 2.734, 4.899], [-0.069, 5.555, 4.814], [1.604, 2.77, 4.877], [1.553, 4.624, 5.508], [3.2, 1.854, 5.496], [-1.6, 4.572, 5.534], [0.053, 1.821, 5.578], [0.479, 5.267, 7.551], [-1.412, 4.505, 7.523], [0.199, 1.832, 7.613], [1.803, 2.782, 8.242], [3.308, 1.775, 7.483], [1.797, 4.695, 8.982], [-1.479, 2.652, 8.224], [0.425, 0.056, 8.453], [3.434, 0.347, 10.528], [2.01, 2.369, 9.926], [1.213, 0.15, 10.251], [4.672, 2.273, 10.142], [3.26, 3.893, 10.946], [0.225, 1.97, 11.099], [0.956, 4.012, 11.585], [5.788, 0.04, 12.408], [-1.716, 3.897, 12.675], [2.434, 2.561, 12.564], [0.064, 2.146, 13.27], [3.28, 0.353, 12.829], [1.142, 4.081, 13.904], [1.153, 0.208, 14.015], [4.217, 2.161, 14.042], [5.444, 0.237, 14.701], [2.115, 2.232, 14.753], [-1.072, 3.922, 14.737], [1.14, 4.028, 16.157], [1.119, 0.235, 16.216], [4.17, 2.177, 16.235], [5.38, 0.347, 16.928], [2.098, 2.178, 16.981], [-1.027, 3.928, 16.941], [-0.005, 2.083, 17.78], [1.111, 3.896, 18.523], [3.24, 0.289, 15.071], [3.202, 0.329, 17.653], [3.26, 3.99, 17.648], [5.378, 0.343, 19.257], [2.202, 2.089, 19.277], [-1.085, 3.983, 19.15], [0.038, 2.235, 19.906], [3.277, 3.977, 19.894], [3.194, 0.239, 19.887]]}}], "notes_on_the_results": {"notes": ["the search could add or remove atoms at the chemical potentials given, as if from a reservoir, and the interface energy includes what that gained; had the two crystals been their only source, with pure elements left over, the same cells would give 1.25 J/m², or less if those elements reacted in turn"]}, "run_times": ["structure search with the learned potential PET-MAD (111 atoms): 810 s on 16 vCPUs (AMD EPYC).", "r²SCAN relaxation in our DFT code (111 atoms): 197 s on 16 vCPUs (AMD EPYC).", "r²SCAN single point in our DFT code (111 atoms): 302 s on 16 vCPUs (AMD EPYC)."]}